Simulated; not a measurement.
{"material": "amorphous SiO₂/largely crystalline HfO₂ with an oxide layer of 75% Dy and 25% Y", "family": "dipole layers between amorphous silica and largely crystalline hafnia", "design": {"dopant": "Y", "codopant": "Dy", "share": 75}, "added_cations_1e14_per_cm2": {"Dy": 5.44, "Y": 1.81}, "method": "Learned potentials made this structure. NEP89 quenched the two films, and PET-MAD relaxed them, and then, with every mass set to 25 u, melted the middle of the stack at 5000 K, held it at 3200 K for 4.5 ps, cooled it to 1400 K in 9 ps and then to 100 K, and relaxed it. r²SCAN in our DFT code at 500 eV (PAW, Γ point, dipole correction) then relaxed it for up to 12 steps, towards 0.12 eV/Å. Atoms tagged 0 stayed where the potentials put them, and those tagged 2 moved as one body. The undoped stacks' and crystalline oxides' values were calculated beforehand in our DFT code, with the same PAW files. A threshold shift is the vacuum step of a blank, which is the same stack with a layer of HfO₂, less this stack's. The learned potential is poor for open 4f shells, so it melted Y in place of Dy, and only the DFT relaxation tells the two apart. There Dy is trivalent, with its 4f electrons held in the core, so their levels are left out of the gap.", "check_against_measurements": "This method missed its check: for six elements, differences between mean shifts were 0.32 V off, where 0.25 was allowed and predicting no change gives 0.44. That supports a large change's direction, and not its size. The other quantities are unchecked. Measured with Dy alone, in other stacks: about −0.25 V from a 1 nm cap, of which an unknown share reached the interface (Van Elshocht et al., Journal of Vacuum Science and Technology B 27, 209, 2009). Measured with Y alone, in other stacks: −0.14 V for 0.1 nm of its oxide, and −0.22 V for 0.7 nm (Zheng et al., IEEE Transactions on Electron Devices, 2022).", "limits": "There is no silicon channel, gate metal or fixed charge, and the layer was put at the interface by hand. The potentials have no explicit long-range electrostatics. PET-MAD's energies favour large dipoles more than r²SCAN's do, so it probably exaggerates differences between layers. The slab's free faces can set its gap. The melt's height is fixed by an assumed volume for each oxide, which the added thickness mostly repeats.", "note": "This is one small glass. Its step scatters from glass to glass by 0.6 to 1.2 V, depending on the layer, so only the mean of many is a prediction. A state's shares are as our DFT code divides it among the atoms, and another division would give other shares.", "caution": "Some of these results are doubtful; see the notes after them.", "zero_of_the_shifts": "The blank only adds HfO₂ to HfO₂, which should shift nothing, yet its vacuum step lies 0.26 ± 0.05 V from that of the stack with no layer, for an unknown cause. So the zero of these shifts is unsure by about that much, and those from the blank were mostly more negative than the measured ones.", "threshold_shift_of_all_cells_V": {"mean": -0.321, "standard_error": 0.068, "cells": 128, "mean_from_the_stack_with_no_layer": -0.056}, "r2SCAN": {"vacuum_step_hafnia_less_silica_eV": -2.187, "slab_gap_eV": 3.982, "highest_filled_state_shares": {"Si": 0.03, "O": 0.94, "Hf": 0.01, "Dy": 0.02, "Y": 0.0}, "lowest_empty_state_shares": {"Si": 0.0, "O": 0.39, "Hf": 0.61, "Dy": 0.0, "Y": 0.0}, "threshold_shift_V": 0.678, "largest_force_left_eV_per_angstrom": 0.107, "dopants": {"Dy": {"effective_coordination_number": 6.1, "oxygen_bond_angstrom": 2.312, "share_of_its_oxygens_on_Si": 0.44, "share_of_its_oxygens_on_Hf": 0.48}, "Y": {"effective_coordination_number": 5.11, "oxygen_bond_angstrom": 2.243, "share_of_its_oxygens_on_Si": 0.18, "share_of_its_oxygens_on_Hf": 0.64}}, "Si_O_Si_bridges": 44, "oxygens_on_one_Si": 9, "O_O_bonds": 0}, "structure_from_the_learned_potentials": {"cell_angstrom": [10.5, 10.5, 29.0], "elements": "Si O O O O O O Si O Si O O Si O Si Si O O O O O O O Si O Si Si Si O Si O O Si O Si O O O Si Si O O O O O O Si Si O O O O O O Si Si O O O O O Si Si O O O O Si O Si O Si O Hf Hf O Hf Hf Hf O O Hf Hf O O Hf Hf O Hf O O O O O O O Hf O Hf Hf O O O Hf O O O O O O Hf O O Hf O O O Hf O O O Hf O O O Hf O Hf O O O O O O O Hf Hf O Hf Hf O O O O O O O O O O Dy O Dy O Dy O Y Dy O O O Dy Dy Y", "tags": "00010101010100010110011010101001110000010110100111100011001011001011111012222121222122121121212221111221221122111111122222211221112121211221211111111111111111111111", "positions_angstrom": [[4.192, 7.309, 6.321], [10.113, 2.678, 6.997], [5.676, 0.878, 5.199], [5.998, 1.556, 13.122], [7.445, 2.252, 6.705], [6.704, 6.925, 11.89], [2.158, 2.069, 6.476], [7.558, 8.353, 14.503], [2.629, 6.923, 6.094], [1.693, 10.188, 12.749], [1.363, 6.406, 8.422], [4.867, 6.002, 9.952], [7.486, 5.762, 8.656], [6.693, 7.176, 8.542], [5.198, 10.013, 6.018], [8.256, 0.331, 9.871], [8.448, 8.192, 6.455], [7.607, 5.191, 10.142], [1.102, 5.909, 12.862], [10.499, 6.681, 6.054], [5.989, 3.708, 5.331], [4.423, 1.118, 10.985], [2.587, 5.313, 10.515], [3.377, 1.341, 7.271], [4.451, 4.694, 12.291], [1.363, 6.176, 6.794], [9.309, 10.116, 12.705], [5.959, 2.256, 6.081], [7.709, 9.514, 15.666], [1.162, 3.162, 7.157], [6.44, 9.789, 7.039], [0.18, 3.507, 12.578], [1.46, 4.978, 9.417], [9.258, 0.082, 11.132], [8.837, 1.728, 7.302], [5.156, 6.067, 5.962], [8.263, 9.516, 8.858], [6.666, 4.734, 7.701], [5.213, 7.354, 9.159], [1.635, 2.659, 12.631], [4.788, 8.552, 5.415], [5.538, 9.577, 12.417], [9.055, 5.685, 12.266], [4.737, 2.256, 7.181], [6.862, 0.617, 10.644], [1.644, 3.34, 8.713], [6.424, 5.077, 6.107], [5.536, 8.076, 11.77], [6.011, 7.947, 14.36], [0.277, 9.415, 12.853], [2.704, 9.669, 13.886], [8.926, 6.031, 7.972], [8.643, 1.626, 8.909], [3.774, 10.405, 6.687], [5.729, 0.615, 11.811], [0.038, 5.123, 11.978], [4.245, 7.67, 7.919], [7.83, 5.786, 5.607], [5.3, 8.545, 10.221], [1.404, 4.589, 6.471], [2.607, 3.39, 13.693], [3.94, 5.756, 11.273], [8.938, 6.659, 6.462], [8.978, 0.225, 6.69], [4.23, 9.347, 16.28], [2.813, 1.052, 8.769], [0.14, 4.96, 10.354], [2.91, 1.083, 10.423], [2.202, 10.301, 11.19], [7.52, 5.478, 11.74], [4.104, 7.253, 12.125], [8.029, 9.513, 7.247], [8.216, 8.996, 13.132], [9.474, 1.441, 23.374], [4.227, 9.274, 22.273], [0.728, 7.835, 23.798], [5.976, 1.439, 23.375], [0.674, 2.749, 18.018], [9.474, 6.69, 23.373], [4.322, 9.522, 20.062], [2.476, 8.158, 21.981], [7.724, 9.277, 22.276], [2.476, 6.687, 23.37], [6.294, 4.252, 18.003], [0.722, 5.395, 23.74], [0.726, 4.024, 22.272], [9.355, 5.464, 19.543], [7.72, 5.397, 23.747], [4.286, 8.575, 18.18], [0.757, 9.522, 20.076], [7.727, 2.589, 23.8], [2.572, 9.798, 18.218], [5.976, 2.91, 21.985], [8.535, 6.516, 17.76], [7.727, 7.838, 23.801], [4.225, 7.836, 23.799], [7.724, 4.027, 22.274], [2.517, 1.768, 17.983], [7.619, 8.144, 18.63], [5.967, 0.474, 19.709], [7.758, 6.775, 20.094], [2.476, 2.907, 21.979], [4.224, 2.586, 23.799], [8.276, 5.434, 16.02], [7.721, 0.148, 23.749], [9.464, 0.188, 21.789], [9.731, 4.482, 15.141], [6.172, 9.619, 18.115], [0.728, 2.586, 23.798], [2.471, 0.183, 21.788], [2.207, 5.518, 19.48], [7.737, 4.193, 20.113], [9.378, 4.053, 17.95], [2.546, 0.626, 19.733], [0.624, 4.318, 20.099], [6.902, 4.296, 15.163], [9.469, 1.417, 18.004], [0.726, 9.274, 22.272], [9.474, 8.162, 21.985], [5.971, 0.187, 21.789], [0.722, 0.145, 23.742], [4.226, 4.025, 22.272], [2.472, 5.433, 21.787], [7.703, 9.519, 20.191], [4.17, 4.704, 19.854], [5.976, 6.687, 23.374], [5.97, 5.436, 21.787], [6.122, 5.446, 19.636], [2.109, 4.34, 17.873], [7.817, 1.903, 16.104], [4.226, 0.144, 23.744], [4.28, 1.671, 19.888], [5.977, 8.16, 21.985], [7.743, 1.522, 19.79], [9.463, 5.437, 21.788], [7.738, 2.695, 18.087], [9.475, 0.286, 19.698], [9.475, 2.911, 21.985], [2.476, 1.438, 23.372], [0.932, 8.535, 18.263], [4.225, 5.394, 23.743], [5.705, 7.102, 18.505], [5.955, 1.626, 17.964], [2.766, 7.25, 18.5], [9.156, 0.859, 13.758], [2.181, 2.391, 11.12], [0.707, 1.944, 16.163], [4.342, 1.984, 15.787], [0.425, 6.733, 19.179], [9.387, 9.232, 18.276], [6.0, 0.471, 16.065], [0.714, 1.568, 19.764], [8.453, 3.011, 13.976], [1.366, 1.205, 13.291], [3.882, 7.893, 14.481], [0.79, 9.449, 16.44], [1.481, 4.956, 14.743], [9.546, 0.305, 16.04], [7.078, 4.156, 12.557], [3.051, 6.184, 15.315], [8.399, 7.057, 14.971], [2.471, 0.506, 15.996], [5.106, 3.483, 13.857], [4.259, 3.077, 17.926]]}, "structure_after_r2SCAN": {"cell_angstrom": [10.5, 10.5, 29.0], "elements": "Si O O O O O O Si O Si O O Si O Si Si O O O O O O O Si O Si Si Si O Si O O Si O Si O O O Si Si O O O O O O Si Si O O O O O O Si Si O O O O O Si Si O O O O Si O Si O Si O Hf Hf O Hf Hf Hf O O Hf Hf O O Hf Hf O Hf O O O O O O O Hf O Hf Hf O O O Hf O O O O O O Hf O O Hf O O O Hf O O O Hf O O O Hf O Hf O O O O O O O Hf Hf O Hf Hf O O O O O O O O O O Dy O Dy O Dy O Y Dy O O O Dy Dy Y", "tags": "00010101010100010110011010101001110000010110100111100011001011001011111012222121222122121121212221111221221122111111122222211221112121211221211111111111111111111111", "positions_angstrom": [[4.192, 7.309, 6.321], [10.113, 2.678, 6.997], [5.676, 0.878, 5.199], [5.937, 1.418, 13.167], [7.445, 2.252, 6.705], [6.691, 6.694, 11.718], [2.158, 2.069, 6.476], [7.458, 8.215, 14.118], [2.629, 6.923, 6.094], [1.619, 10.02, 12.547], [1.363, 6.406, 8.422], [4.811, 5.938, 9.819], [7.486, 5.762, 8.656], [6.693, 7.176, 8.542], [5.198, 10.013, 6.018], [8.24, 0.335, 9.829], [8.448, 8.192, 6.455], [7.656, 5.025, 10.052], [1.001, 5.752, 12.876], [10.499, 6.681, 6.054], [5.989, 3.708, 5.331], [4.411, 1.116, 10.974], [2.522, 5.282, 10.501], [3.377, 1.341, 7.271], [4.407, 4.579, 12.133], [1.363, 6.176, 6.794], [9.271, 9.998, 12.48], [5.959, 2.256, 6.081], [7.42, 9.345, 15.294], [1.162, 3.162, 7.157], [6.44, 9.789, 7.039], [0.106, 3.315, 12.451], [1.416, 4.968, 9.393], [9.343, 0.096, 10.982], [8.837, 1.728, 7.302], [5.156, 6.067, 5.962], [8.263, 9.516, 8.858], [6.666, 4.734, 7.701], [5.213, 7.354, 9.159], [1.562, 2.517, 12.546], [4.788, 8.552, 5.415], [5.424, 9.555, 12.392], [8.949, 5.347, 12.295], [4.737, 2.256, 7.181], [6.89, 0.59, 10.693], [1.644, 3.34, 8.713], [6.424, 5.077, 6.107], [5.578, 7.941, 11.902], [5.928, 7.724, 13.759], [0.205, 9.25, 12.634], [2.579, 9.455, 13.686], [8.926, 6.031, 7.972], [8.643, 1.626, 8.909], [3.774, 10.405, 6.687], [5.69, 0.543, 11.787], [-0.023, 4.965, 11.954], [4.245, 7.67, 7.919], [7.83, 5.786, 5.607], [5.355, 8.442, 10.313], [1.404, 4.589, 6.471], [2.528, 3.259, 13.587], [3.924, 5.687, 11.151], [8.938, 6.659, 6.462], [8.978, 0.225, 6.69], [4.087, 9.256, 15.86], [2.813, 1.052, 8.769], [0.092, 4.929, 10.33], [2.911, 1.026, 10.384], [2.2, 10.195, 11.041], [7.452, 5.254, 11.631], [4.063, 7.133, 12.038], [8.029, 9.513, 7.247], [8.124, 8.883, 12.772], [9.183, 1.438, 22.902], [3.936, 9.271, 21.802], [0.437, 7.832, 23.326], [5.684, 1.436, 22.903], [0.372, 2.717, 17.584], [9.183, 6.687, 22.901], [4.03, 9.514, 19.616], [2.185, 8.154, 21.509], [7.433, 9.274, 21.805], [2.185, 6.684, 22.898], [5.976, 4.206, 17.607], [0.431, 5.391, 23.268], [0.434, 4.02, 21.8], [9.059, 5.472, 19.112], [7.429, 5.394, 23.275], [4.041, 8.558, 17.752], [0.492, 9.516, 19.619], [7.435, 2.586, 23.329], [2.329, 9.815, 17.728], [5.685, 2.906, 21.513], [8.338, 6.55, 17.371], [7.436, 7.835, 23.329], [3.934, 7.832, 23.327], [7.433, 4.024, 21.803], [2.222, 1.808, 17.578], [7.345, 8.148, 18.182], [5.699, 0.47, 19.24], [7.458, 6.782, 19.65], [2.184, 2.904, 21.508], [3.932, 2.583, 23.327], [8.282, 5.35, 15.711], [7.43, 0.144, 23.277], [9.172, 0.184, 21.318], [9.73, 4.349, 14.913], [5.909, 9.604, 17.69], [0.437, 2.582, 23.326], [2.18, 0.18, 21.316], [1.908, 5.493, 18.972], [7.452, 4.21, 19.672], [9.055, 4.071, 17.507], [2.276, 0.62, 19.269], [0.344, 4.289, 19.615], [6.893, 4.21, 14.966], [9.183, 1.443, 17.594], [0.435, 9.27, 21.801], [9.183, 8.158, 21.514], [5.68, 0.183, 21.317], [0.431, 0.141, 23.27], [3.934, 4.021, 21.8], [2.181, 5.43, 21.316], [7.436, 9.515, 19.734], [3.853, 4.698, 19.371], [5.685, 6.684, 22.902], [5.678, 5.433, 21.315], [5.822, 5.439, 19.175], [1.723, 4.381, 17.303], [7.593, 1.773, 15.684], [3.935, 0.141, 23.273], [4.016, 1.659, 19.425], [5.685, 8.157, 21.514], [7.449, 1.528, 19.328], [9.172, 5.434, 21.316], [7.425, 2.662, 17.586], [9.192, 0.292, 19.251], [9.184, 2.908, 21.514], [2.184, 1.434, 22.9], [0.694, 8.504, 17.84], [3.934, 5.39, 23.272], [5.444, 7.084, 18.037], [5.684, 1.583, 17.474], [2.492, 7.25, 18.064], [9.071, 0.698, 13.554], [2.13, 2.292, 11.058], [0.429, 1.814, 15.784], [4.082, 1.935, 15.432], [0.165, 6.718, 18.759], [9.119, 9.268, 17.812], [5.76, 0.442, 15.496], [0.429, 1.548, 19.332], [8.426, 2.891, 13.713], [1.343, 1.027, 13.188], [3.744, 7.697, 14.245], [0.559, 9.31, 16.007], [1.492, 4.782, 14.745], [9.292, 0.149, 15.751], [6.945, 3.898, 12.36], [3.18, 5.943, 15.184], [8.311, 6.967, 14.616], [2.22, 0.456, 15.556], [5.043, 3.418, 13.706], [4.006, 3.033, 17.482]]}, "notes_on_the_results": {"known_limit": "Where our DFT code holds a lanthanide's 4f shell in the core, it uses pslibrary's PAW files with an added f projector. That projector was set by agreement with VASP, so a repeat in VASP isn't wholly independent. "}, "run_times": ["melt and quench of 2 cells with the learned potential PET-MAD, 64 runs (164 atoms): 2,912 to 4,964 s each on 4 vCPUs (AMD EPYC, Intel Xeon).", "r²SCAN relaxation in our DFT code, 128 runs (164 atoms): 131 to 1,145 s each on 16 vCPUs (AMD EPYC, Intel Xeon).", "HSE06 single point in our DFT code, 4 runs (164 atoms): 548 to 1,209 s each on 16 vCPUs (AMD EPYC, Intel Xeon)."]}